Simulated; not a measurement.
{"formula": "CuV2O6", "space_group": "C2/m", "property": "altermagnetism and spin splitting", "method": {"name": "r²SCAN+U (U = 3 eV on Cu and 1 eV on V)", "program": "dft", "known_error": "Its classing of a given order agreed with a second analysis for all 137 antiferromagnets in our tests, so it is as sure as the calculated order and structure."}, "notes": ["The remaining notes are on the crystal's structure and ground state.", "In our tests on ten oxides and oxychlorides of divalent Cu, the gap in r²SCAN with a U missed measured ones by 0.4 eV on average, and was from 1.0 too narrow to 0.4 too wide.", "r²SCAN+U can choose the wrong magnetic order, or give one to a crystal that really has none."], "values": {"is_altermagnet": false, "largest_spin_moment_within_a_sphere_μB": 0.72}, "measured": ["Measured on CuV2O6 (triclinic, P-1): ordered moment 0.72 μB (for Cu, 0 K, powder neutron diffraction with NMR extrapolation).", "Measured on CuV2O6 (triclinic, P-1): ordered moment 0.7 μB (for Cu, 0 K, powder neutron diffraction with NMR extrapolation).", "Measured on CuV2O6 (P-1): ordered moment 0.72 μB (for Cu, assuming one of two possible magnetic structures, extrapolated to 0 K, by neutron diffraction, on a powder)."], "structure": {"cell": {"a": 9.199, "b": 3.511, "c": 6.501, "beta": 109.41}, "sites": [["Cu", "2a", 0, 0, 0], ["V", "4i", 0.1968, 0, 0.6624], ["O", "4i", 0.035, 0, 0.73], ["O", "4i", 0.3042, 0, 0.4291], ["O", "4i", 0.3444, 0, 0.8917]], "relaxed_in": "r²SCAN+U (U = 3 eV on Cu and 1 eV on V)", "starting_structure": "a calculated one from the Alexandria database"}, "ground_state": {"method": "r²SCAN+U", "program": "dft", "energy_above_hull_meV_per_atom": 1, "magnetic_order": "antiferromagnetic"}, "notes_on_the_results": {"notes": ["In the calculated order, spins are parallel out to 3.51 Å, and opposed in all of the Cu–Cu pairs at 4.92 Å and in all at 6.50 Å. The real crystal's pattern can be another.", "It isn't an altermagnet, since a translation takes one spin's atoms to the other's, which makes the two spins' bands the same at every k-point. None of the orders that were searched is one."]}}